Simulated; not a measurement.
{"formula": "Ti3GeC2", "space_group": "P6_3/mmc", "property": "the optical frequencies, with the atoms that move in each", "method": {"name": "lattice dynamics at Γ, starting from the crystal as relaxed in SCAN", "program": "VASP 6.6.1", "run_in": "SCAN", "as_run": ["VASP calculated the vibrations at Γ from displacements in SCAN, for the relaxed crystal."], "in_general": "The harmonic frequencies at the zone centre of the primitive cell are calculated in the ground state's own method and magnetic order, for a metal or an insulator. They leave out the longitudinal shift, anharmonicity and the rest of the zone, so they can't show that a crystal is stable. Against 15 or more crystals' measurements, r²SCAN's and HSE06's highest frequency was typically 2 or 3% off, more if soft. Our DFT code gives the force constants, or VASP the forces on displaced atoms, from which our own scripts take them. The scripts impose the crystal's symmetry and the acoustic sum rule, and find the modes."}, "notes": ["VASP calculated the vibrations at Γ from displacements in SCAN, for the relaxed crystal."], "values": {"lowest_optical_vibration_at_Γ_in_cm⁻¹": 86, "highest_vibration_at_Γ_without_the_longitudinal_shift_in_cm⁻¹": 681}, "structure": {"cell": {"a": 3.081, "c": 17.749}, "sites": [["Ti", "2a", 0, 0, 0], ["Ti", "4f", "1/3", "2/3", 0.133], ["Ge", "2b", 0, 0, 0.25], ["C", "4f", "1/3", "2/3", 0.572]], "relaxed_in": "SCAN", "starting_structure": "a calculated one from the Materials Project"}, "notes_on_the_results": {"notes": ["Optical vibrations at Γ in cm⁻¹, each with the element that has the largest share of its kinetic energy: 86 (×2, 86% Ti), 92 (×2, 88% Ge), 127 (×2, 69% Ge), 132 (86% Ti), 158 (75% Ge), 187 (×2, 93% Ti), 189 (×2, 82% Ti), 241 (66% Ge), 276 (×2, 99% Ti), 278 (×2, 100% Ti), 278 (94% Ti), 299 (72% Ti), 402 (97% Ti), 411 (93% Ti), 565 (84% C), 572 (83% C), 623 (×2, 93% C), 624 (×2, 86% C), 625 (×2, 86% C), 626 (×2, 93% C), 671 (95% C), 681 (94% C).", "Each element's frequency in cm⁻¹, if one of its atoms moved in every primitive cell, all in step, with the other atoms held, as a root mean square over sites and directions: Ti 282, Ge 149 and C 593. That leaves out the forces between an atom and its own copies, the nearest 3.1 Å away, so an atom that moved alone could be far faster. The root mean square of all the frequencies at Γ, with the three acoustic ones as zero, is 401 cm⁻¹."]}, "run_times": {"this_calculation": ["VASP, SCAN forces in one displaced cell for Γ phonons, 10 runs (12 atoms, 768 k-points): 5.5 to 43 min each on 16 vCPUs, summing to 3.2 h."]}}